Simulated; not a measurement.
{"material": "amorphous Sn₅₁In₄₉ oxide", "family": "amorphous oxide semiconductors", "design": {"base": "Sn", "second": "In", "second_percent": 49, "third": null, "third_percent": 0, "fourth": null, "fourth_percent": 0}, "nominal_atomic_percent": {"In": 17.79, "O": 63.7, "Sn": 18.51}, "method": "One cell of this glass, which learned potentials quenched from the melt and DFT then relaxed. One cell's values scatter about the glass's. Springs kept the hot anions from pairing. So fast a quench leaves more disorder than a real glass has, and the composition may really crystallise or unmix. VASP then calculated the cells in r²SCAN+rVV10 at one k-point, without spin. A cell counts as relaxed if no force is over 0.15 eV/Å. A learned potential proposes how the ions follow a strain or a field, and directions in which it slides are pinned. That can leave one cell's modulus a fifth too high. The moduli are Voigt's averages, an upper bound. Neighbours are counted within 1.32 times the cation's usual distance to its three nearest anions, and their means are over the cations. The mean bond length averages each kind of bond's median. The formation energy is from the elements' crystals and molecules, whose runs had their own cutoff and k-meshes, with no correction. The electrons' responses are plain r²SCAN's. ε∞ is from our DFT code, by perturbation theory on a 3×3×3 mesh, with the cells as VASP had relaxed them. The ions' part of κ is VASP's, with Born charges from a finite field at one k-point. The spectrum is VASP's, of independent electrons on a 3×3×3 mesh, with the empty bands raised by HSE06's shift. Tauc's line is fitted where α is 30,000 to 200,000 per cm, and no gap is given where it ends well below the cells' lowest transitions. The index is at 633 nm, from our DFT code's ε∞, with that spectrum's dispersion.", "check_against_measurements": {"summary": "Against measurements on dense films and bulk glasses of oxides and oxynitrides, this method's mean error, and its root-mean-square error in a change, were: density 1% low and 5% (45 cases); Young's modulus 18% low and 21% (29 cases); index 1% high and 3% (34 cases); dielectric constant κ 3% low and 37% (76 cases); Tauc gap 13% low and 23% (31 cases, and 1 with no value). Over amorphous materials of all sorts, they were 1% high and 2% for 50 bond lengths, and 1% high and 13% for 53 coordination numbers. No formation energy or thermal conductivity was compared. Those cases had ε∞ from VASP's finite field at one k-point, so the index and κ with our DFT code's ε∞ haven't been compared with measurements.", "properties": {"density": {"bar": "met", "least_change_taken_as_resolved": "12%"}, "Young's modulus": {"bar": "missed, with an error in a change of 21% (23% among films), against a bar of 11% and 64% for predicting no change", "least_change_taken_as_resolved": "26%"}, "refractive index": {"bar": "missed, with an error in a change of 4.1% among films, against a bar of 3.5% and 19% for predicting no change", "least_change_taken_as_resolved": "7%"}, "dielectric constant κ": {"bar": "missed, with an error in a change of 37% (45% among films), against a bar of 15% and 90% for predicting no change", "least_change_taken_as_resolved": "57%"}, "mean bond length": {"bar": "missed, with an error in a change of 2.7% among films, against a bar of 2% and 22% for predicting no change", "least_change_taken_as_resolved": "4%"}, "mean coordination number": {"bar": "missed, with an error in a change of 13% (15% among films), against a bar of 10% and 69% for predicting no change", "least_change_taken_as_resolved": "17%"}}}, "atoms_in_the_cell": {"In": 18, "O": 65, "Sn": 19}, "density_g_per_cm3": 6.552, "youngs_modulus_gpa": 112.763, "mean_coordination": 5.811, "mean_bond_length_angstrom": 2.114, "formation_energy_ev_per_atom": -1.762, "static_dielectric_constant": 15.09, "refractive_index": 2.128, "bulk_modulus_gpa": 101.614, "shear_modulus_gpa": 42.874, "electronic_dielectric_constant": 4.282, "hse06_gap_between_levels_at_gamma_ev": 2.213, "failures": [], "structure_from_the_learned_potential": {"cubic_cell_side_angstrom": 11.082, "positions_angstrom": {"In": [[1.222, 0.261, 9.392], [4.147, 6.498, 4.26], [5.035, 5.762, 8.164], [1.446, 2.142, 1.936], [3.394, 3.528, 10.517], [10.451, 8.983, 6.939], [9.941, 2.74, 10.951], [3.15, 9.074, 7.141], [9.289, 1.689, 5.506], [1.692, 5.679, 1.403], [9.172, 4.261, 2.518], [6.639, 2.328, 0.246], [7.15, 7.328, 2.907], [4.336, 3.87, 2.543], [8.209, 3.442, 8.248], [4.525, 7.567, 0.785], [2.082, 5.562, 7.299], [1.621, 9.812, 1.978]], "O": [[7.065, 0.299, 8.083], [8.875, 6.277, 2.356], [4.869, 2.114, 7.143], [8.6, 0.703, 3.53], [8.978, 6.113, 7.803], [10.375, 7.39, 5.513], [10.271, 4.617, 4.279], [2.024, 9.406, 8.987], [6.604, 4.399, 9.084], [5.224, 2.842, 4.123], [8.133, 1.884, 10.011], [8.029, 3.962, 0.653], [7.584, 8.855, 4.448], [0.19, 4.83, 6.637], [5.839, 5.437, 3.452], [10.307, 7.991, 9.027], [7.835, 9.715, 9.85], [4.933, 6.226, 10.199], [5.225, 5.353, 6.087], [9.994, 3.959, 9.329], [1.141, 6.252, 9.061], [4.903, 8.225, 5.513], [7.179, 1.644, 5.623], [5.132, 8.124, 2.895], [2.163, 6.12, 5.083], [1.237, 0.411, 3.248], [3.252, 10.605, 5.449], [0.224, 2.072, 5.12], [2.462, 7.598, 0.497], [0.191, 9.046, 0.562], [3.52, 2.238, 1.344], [4.843, 9.616, 10.962], [2.541, 3.702, 6.149], [8.61, 8.912, 2.049], [5.242, 1.07, 10.263], [9.307, 1.81, 7.583], [3.438, 4.258, 8.541], [8.342, 8.889, 7.103], [3.677, 10.497, 2.378], [1.272, 9.096, 6.001], [10.969, 6.421, 0.203], [10.591, 10.501, 8.26], [6.384, 7.496, 8.013], [2.582, 8.468, 3.541], [8.24, 3.955, 6.192], [7.738, 3.268, 3.608], [2.055, 3.716, 3.228], [5.752, 10.922, 4.59], [4.85, 10.176, 7.739], [10.53, 0.895, 10.308], [1.598, 3.904, 0.379], [3.415, 7.09, 7.623], [10.511, 2.82, 1.803], [2.56, 1.9, 9.423], [6.084, 1.026, 1.761], [10.954, 9.03, 3.258], [5.284, 3.925, 0.508], [2.097, 0.155, 0.406], [0.491, 6.617, 2.764], [10.216, 10.653, 5.391], [8.396, 6.507, 10.289], [1.741, 0.822, 7.166], [7.688, 6.293, 5.154], [6.489, 6.945, 1.003], [3.605, 5.811, 2.203]], "Sn": [[6.706, 5.403, 10.884], [1.231, 0.194, 5.281], [4.305, 9.605, 4.014], [10.162, 7.666, 1.653], [5.765, 0.527, 6.526], [9.168, 9.904, 3.734], [9.508, 5.595, 5.916], [0.998, 3.943, 4.906], [10.257, 5.884, 9.416], [9.008, 0.349, 8.96], [6.688, 1.451, 3.62], [4.147, 0.366, 0.755], [8.188, 7.925, 8.896], [2.999, 2.395, 7.547], [1.136, 8.026, 10.123], [6.862, 7.906, 6.077], [0.984, 7.661, 4.434], [5.916, 10.391, 9.454], [6.552, 4.31, 4.989]]}}, "structure_relaxed_by_dft": {"cubic_cell_side_angstrom": 11.076, "positions_angstrom": {"In": [[1.233, 0.266, 9.379], [4.123, 6.516, 4.247], [5.032, 5.774, 8.169], [1.435, 2.127, 1.929], [3.397, 3.529, 10.512], [10.451, 8.98, 6.93], [9.954, 2.752, 10.939], [3.152, 9.074, 7.132], [9.302, 1.693, 5.51], [1.677, 5.663, 1.391], [9.165, 4.258, 2.516], [6.651, 2.321, 0.264], [7.145, 7.342, 2.906], [4.324, 3.862, 2.55], [8.187, 3.43, 8.239], [4.513, 7.56, 0.796], [2.084, 5.549, 7.298], [1.625, 9.787, 1.964]], "O": [[7.084, 0.277, 8.08], [8.868, 6.279, 2.381], [4.889, 2.112, 7.152], [8.594, 0.713, 3.524], [8.973, 6.121, 7.798], [10.363, 7.381, 5.512], [10.256, 4.601, 4.28], [2.036, 9.406, 8.973], [6.602, 4.417, 9.072], [5.202, 2.83, 4.14], [8.136, 1.881, 10.012], [8.037, 3.966, 0.651], [7.599, 8.868, 4.452], [0.187, 4.828, 6.637], [5.809, 5.434, 3.46], [10.304, 7.995, 9.029], [7.836, 9.7, 9.867], [4.907, 6.218, 10.206], [5.212, 5.352, 6.098], [9.97, 3.966, 9.315], [1.138, 6.253, 9.055], [4.901, 8.244, 5.523], [7.19, 1.654, 5.629], [5.135, 8.127, 2.902], [2.144, 6.091, 5.07], [1.244, 0.4, 3.233], [3.24, 10.627, 5.425], [0.242, 2.076, 5.106], [2.449, 7.612, 0.503], [0.181, 9.026, 0.551], [3.513, 2.228, 1.348], [4.83, 9.596, 10.945], [2.542, 3.683, 6.138], [8.607, 8.923, 2.029], [5.271, 1.052, 10.266], [9.316, 1.812, 7.583], [3.434, 4.26, 8.535], [8.344, 8.886, 7.102], [3.681, 10.466, 2.357], [1.278, 9.077, 5.999], [10.938, 6.373, 0.219], [10.596, 10.497, 8.254], [6.371, 7.518, 8.024], [2.598, 8.442, 3.558], [8.227, 3.959, 6.186], [7.698, 3.285, 3.583], [2.044, 3.718, 3.205], [5.754, 10.92, 4.599], [4.844, 10.182, 7.736], [10.547, 0.903, 10.308], [1.576, 3.884, 0.355], [3.407, 7.086, 7.602], [10.496, 2.8, 1.811], [2.614, 1.874, 9.425], [6.072, 1.022, 1.774], [10.949, 9.026, 3.259], [5.288, 3.911, 0.515], [2.097, 0.142, 0.395], [0.492, 6.619, 2.758], [10.218, 10.655, 5.385], [8.384, 6.506, 10.29], [1.746, 0.829, 7.162], [7.671, 6.302, 5.161], [6.484, 6.942, 1.009], [3.595, 5.803, 2.18]], "Sn": [[6.694, 5.397, 10.887], [1.23, 0.203, 5.273], [4.304, 9.614, 4.013], [10.149, 7.652, 1.647], [5.791, 0.528, 6.534], [9.167, 9.912, 3.716], [9.496, 5.589, 5.913], [1.004, 3.956, 4.895], [10.247, 5.887, 9.413], [9.019, 0.352, 8.963], [6.68, 1.459, 3.628], [4.142, 0.363, 0.743], [8.187, 7.924, 8.896], [3.014, 2.391, 7.544], [1.142, 8.032, 10.103], [6.855, 7.921, 6.08], [0.979, 7.65, 4.434], [5.921, 10.365, 9.451], [6.527, 4.312, 4.994]]}}, "run_times": ["r²SCAN response to a field in our DFT code, 4 runs (99 to 102 atoms): 29 to 30 s each on one H100."]}